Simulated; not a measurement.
{"fragment": "SiN(CH3)2", "formula": "SiC2H6N", "face": "Mo₃Si(110)", "about": "Part of a network of reactions for the thermal atomic layer deposition of Mo3Si on itself. The slab was cut from the crystal at rev-vdW-DF2's lattice (a = 4.891 Å), and is 6.7 Å thick, with its lowest 44% of atoms held and Si outermost. In rev-vdW-DF2 it had the lowest surface energy of 15 endings of 5 low-index faces that aren't polar, each in its smallest cell, at chemical potentials midway between those of the film's equilibria with its two neighbouring solids. In rev-vdW-DF2's tests of this slab with Cl, CO and an adatom, a finer k-mesh than the energies' moved an energy of adsorption by up to 0.008 eV (0.5%), a wider cell (where the site was the same) by 0.005 eV (0.3%), and more held layers by 0.05 eV (3.1%), where the percentages are of those energies' mean size.", "method": "Plane-wave PAW DFT. rev-vdW-DF2 made the structures and vibrations, from starts that learned potentials proposed, and r²SCAN+rVV10, optB88-vdW and RPBE are single points on those structures. optB88-vdW is close kin to rev-vdW-DF2, so their agreement shows little, and RPBE has no dispersion, so it binds large fragments too weakly. A star marks what is adsorbed. Each fragment is alone in its cell on a clean face, where a film that grows is crowded and rough. Energies are electronic, with no zero-point energy unless they say so. The slab is Mo48Si24, with its lowest 32 atoms held, in a cell of 1.35 nm² by 25 Å, with a dipole correction. Its k-mesh is 2×2 shifted for structures and 3×3 shifted for energies, which are extrapolated from a Gaussian smearing of 0.2 eV. Each energy had a search for lower electronic states. rev-vdW-DF2's also tested for a magnet, and the other methods have spin only where it found one. Free molecules and solids were relaxed in rev-vdW-DF2 too, in cells and meshes of their own, and each method has one cutoff for them and the slab. Atoms count as bonded within 1.22 times the sum of their covalent radii plus 0.1 Å, and hollows of different stacking aren't told apart. Wavenumbers are with the slab held still, so by the reduced mass the stretch of a bond to one of its atoms is too low, by up to about half where that atom is much the lighter.", "search": "The learned potential PET-MAD relaxed 112 starts, which were made by docking it at random sites. It then tried 64 changes to the lowest. Another learned potential relaxed 144 more starts. DFT relaxed 5 of the proposed structures.", "known_errors": ["Against 9 binding energies of H, O and small molecules on Ru, Rh and Ir, derived from measurements, the mean absolute error was 0.33 eV (29% of the mean size) in rev-vdW-DF2, 0.49 (43%) in r²SCAN+rVV10, 0.33 (29%) in optB88-vdW and 0.29 (25%) in RPBE. In rev-vdW-DF2, all of them were too strong. RPBE's error is mostly that of NH₃ and two alkanes, which it binds too weakly or not at all. In rev-vdW-DF2, 7 differences between them of over 0.2 eV (0.61 on average) were 25% off, and 100% had the right sign. So rev-vdW-DF2 missed our pass mark (0.2 eV and 25%, with differences under 50% off and 85% right in sign). Trends between faces are barely tested. No measured case had a halogen, a precursor or a large ligand, or was on Mo or a compound.", "A random 75 early fragments were searched again, about three times as hard and from another seed. In rev-vdW-DF2 that found a state over 0.1 eV lower (3% of a mean formation energy) in 6 of them, by at most 0.8 eV. The larger ones among them had had about 50 to 65 starts on PET-MAD, where later ones have 112."], "formation_energy_eV": {"reaction": "2 CH4(g) + NH3(g) + SiH4(g) → SiN(CH3)2* + 4.5 H2(g)", "rev-vdW-DF2": 0.49, "r²SCAN+rVV10": 0.77, "optB88-vdW": 0.61, "RPBE": 1.87, "range": "1.38 eV, 148% of their mean size (0.28 eV without RPBE)", "signs": "agree"}, "in_rev-vdW-DF2": {"bonded": "N to 1 Si; Si to 3 Mo and 2 Si", "bonds_to_the_slab_Å": {"N5–Si(s)": [1.94], "Si10–Si(s)": [2.41, 2.65], "Si10–Mo(s)": [2.53, 2.75, 3.05]}, "own_bonds_Å": {"C1–N5": 1.47, "N5–C6": 1.48, "N5–Si10": 2.0}, "bader_charge_e": -0.46, "bader_charges_e": {"C1": 0.3, "N5": -1.47, "C6": 0.28, "Si10": 0.32}, "work_function_eV": {"clean": 4.7, "with_it": 4.17}, "d_band_centre_of_the_bonded_atoms_when_clean_eV": -0.36, "largest_move_of_a_slab_atom_Å": 0.16, "poses_and_their_eV_above_it_on_the_structures_mesh": [["N to 1 Si; Si to 3 Mo and 2 Si", 0.0], ["Si to 2 Mo and 2 Si", 0.05], ["N to 1 Si; Si to 3 Mo and 2 Si", 0.08], ["Si to 3 Mo and 3 Si", 0.24]], "structure_Å": "C1 0.00 0.00 2.42; H2 -1.05 0.25 2.66; H3 0.38 0.73 1.70; H4 0.60 0.06 3.34; N5 0.09 -1.35 1.86; C6 -0.32 -2.35 2.88; H7 0.31 -2.25 3.77; H8 -1.38 -2.18 3.15; H9 -0.22 -3.36 2.47; Si10 1.80 -1.93 0.99; Si(s) -0.70 -1.70 0.12; Mo(s) 1.34 -0.98 -1.56; Mo(s) 3.36 -2.40 -1.60; Mo(s) 0.95 -3.72 -0.58; Si(s) 3.33 -0.27 0.15"}, "run_times": ["a search for a fragment's poses with the learned potential PET-MAD (82 atoms): 632 s on 16 vCPUs (Intel Xeon).", "relaxations with a learned potential, and not DFT (82 atoms): 17 s on one shared H100.", "rev-vdW-DF2 relaxation of a slab, 6 runs (72 to 82 atoms): 31 to 577 s each on 16 vCPUs (AMD EPYC, Intel Xeon).", "rev-vdW-DF2 single point on a slab, with a search for lower electronic states, 4 runs (72 to 82 atoms): 15 to 260 s each on 16 vCPUs (AMD EPYC).", "r²SCAN+rVV10 single point on a slab, with a search for lower electronic states, 2 runs (72 to 82 atoms): 108 to 413 s each on 16 vCPUs (AMD EPYC, Intel Xeon).", "optB88-vdW single point on a slab, with a search for lower electronic states, 2 runs (72 to 82 atoms): 43 to 448 s each on 16 vCPUs (AMD EPYC, Intel Xeon).", "RPBE single point on a slab, with a search for lower electronic states, 2 runs (72 to 82 atoms): 35 to 50 s each on 16 vCPUs (AMD EPYC).", "rev-vdW-DF2 force constants of an adsorbate by finite differences in the DFT code, 2 runs (82 atoms): 670 to 673 s each on 16 vCPUs (AMD EPYC)."]}